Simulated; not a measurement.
{"formula": "CsLi2BiI6", "space_group": "R-3", "property": "effective masses", "method": {"name": "r²SCAN+rVV10 without spin–orbit coupling or phonons, as the bare bands' conductivity masses, averaged over each edge's carriers at 300 K", "program": "The DFT code and BoltzTraP2 26.3.1", "known_error": "Without spin–orbit coupling, masses in compounds of Tl, Pb, Bi, Po or At can be far off, and in our tests on two lead chalcogenides were about four times the measured ones or more."}, "notes": ["A carrier's mass is the harmonic mean over directions.", "The distance to the next band is the least at one k-point, among the states within 0.1 eV of the edge.", "Spin–orbit coupling on its heavy atoms can change the masses markedly.", "Coordinates of k are in the reciprocal axes of the conventional cell.", "The remaining notes are on the crystal's structure and ground state.", "Without spin–orbit coupling, the gap in r²SCAN+rVV10 of a compound of Pb, Bi or Po can be far wider than the real one, as it is in PbTe and Bi₂Te₃.", "With spin–orbit coupling a gap in r²SCAN+rVV10 is usually too narrow, so it needn't be nearer the real one than the gap without."], "values": {"electron_mass_mₑ": 2.6, "electron_masses_by_direction_mₑ": {"in the ab plane": 2.2, "along c": 3.6}, "electron_density_of_states_mass_mₑ": 4.2, "effective_density_of_conduction_states_at_300_K_per_cm3": 2.2e+20, "conduction_bottom_at": "zone-boundary point k = (0, 0, 1.5)", "distance_to_the_next_conduction_band_eV": 0.01, "hole_mass_mₑ": 2.3, "hole_masses_by_direction_mₑ": {"in the ab plane": 1.6, "along c": 47}, "hole_density_of_states_mass_mₑ": 7.9, "effective_density_of_valence_states_at_300_K_per_cm3": 5.6e+20, "valence_top_at": "near k = (0.14, 0.09, 0.65)", "distance_to_the_next_valence_band_eV": 0.04}, "structure": {"cell": {"a": 7.495, "c": 27.503}, "sites": [["Cs", "3a", 0, 0, 0], ["Li", "6c", 0, 0, 0.1666], ["Bi", "3b", 0, 0, 0.5], ["I", "18f", 0.0034, 0.3263, 0.7707]], "relaxed_in": "r²SCAN+rVV10", "starting_structure": "a calculated one from the Alexandria database"}, "ground_state": {"method": "r²SCAN+rVV10", "program": "dft", "energy_above_hull_meV_per_atom": 40, "magnetic_order": "none"}, "run_times": {"this_property": ["r²SCAN+rVV10 single point with band energies, 6 runs (10 atoms, 25 k-points): from 7 s (bands at 32 k-points) to 50 s (bands at 262 k-points) on 16 vCPUs (Intel Xeon), summing to 2.3 min.", "r²SCAN+rVV10 single point with band energies (10 atoms, 25 k-points, bands at 1 k-point): 12 s on 4 vCPUs (Intel Xeon).", "BoltzTraP2, band interpolation and Boltzmann transport (10 atoms, 8 bands, 560 irreducible k-points): 32 s on 4 vCPUs (AMD EPYC).", "Together these used 39 vCPU-minutes."]}}